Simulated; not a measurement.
{"formula": "Hf3AlN", "space_group": "Cmcm", "property": "phonon spectrum", "method": {"name": "harmonic phonons by finite displacements in r²SCAN", "program": "The DFT code for the forces and phonopy 4.13 for the interpolation, with our own scripts for the force constants and sums", "known_error": "In our tests on crystals that r²SCAN makes metals without moments, the entropy at 298 K was typically 2% from the measured one and at worst 13% too low (13 crystals), the highest optical frequency at Γ, without any longitudinal shift, typically 4% and at worst 14% (14), and the zone's boundary wasn't tested."}, "notes": ["The force constants are from frozen waves at 12 distinct wavevectors, on a superlattice that is at least 15 Å across.", "The k-mesh stands for a supercell 42 Å across, and not the 48 or more that we aim at in a metal, to keep within our limits on one calculation's memory and time.", "The electrons are smeared by 0.15 eV, which weakens any anomaly that comes from the Fermi surface.", "The sums over the modes are given whether or not the crystal survives to each temperature, and leave out anharmonicity, thermal expansion and the electrons' part.", "The k-points can move a metal's low modes far: in our tests a denser mesh raised one by half in one metal, and made a large imaginary one real in another.", "An instability that the Fermi surface causes between the calculated wavevectors could be missed, as could a weak one to a uniform strain.", "The Debye temperature is that of a Debye spectrum with the same mean frequency, and can lie far from the usual one, which rests on the sound waves.", "The dispersion's lines are in the reciprocal axes of the conventional cell, and run from Γ up to the wave that doubles the primitive cell. A point with * is interpolated, which is least sure for the lowest branches, and can make a real mode imaginary.", "Wavevectors q are in the reciprocal axes of the conventional cell. After ≡ comes the shortest equivalent one.", "The values leave out spin–orbit coupling."], "values": {"has_imaginary_modes": false, "highest_frequency_cm-1": 531, "optical_frequencies_at_gamma_cm-1": [93, 94, 100, 105, 115, 120, 120, 122, 130, 133, 141, 150, 154, 170, 180, 277, 277, 312, 321, 324, 331, 455, 475, 480, 524, 526, 531], "frequencies_at_zone_boundary_cm-1": {"q = (0, 0, 1/2)": [54, 54, 60, 60, 84, 84, 107, 107, 118, 118, 132, 132, 144, 144, 146, 146, 175, 175, 277, 277, 316, 316, 328, 328, 465, 465, 502, 502, 528, 528], "q = (1, 0, 1/2) ≡ (0, 1, 1/2)": [64, 64, 94, 94, 94, 94, 113, 113, 117, 117, 127, 127, 140, 140, 152, 152, 170, 170, 276, 276, 316, 316, 329, 329, 467, 467, 494, 494, 524, 524], "q = (1, 0, 0) ≡ (0, 1, 0)": [77, 78, 81, 86, 91, 101, 106, 109, 111, 120, 129, 130, 141, 141, 143, 157, 159, 183, 275, 276, 319, 322, 325, 332, 457, 465, 479, 519, 522, 528], "q = (1/2, 1/2, 0)": [84, 87, 107, 108, 114, 117, 124, 127, 131, 135, 137, 141, 145, 145, 162, 165, 167, 190, 270, 273, 312, 312, 314, 315, 463, 486, 498, 510, 515, 520], "q = (1/2, 1/2, 1/2)": [86, 86, 105, 105, 121, 121, 128, 128, 130, 130, 132, 132, 151, 151, 164, 164, 180, 180, 272, 272, 313, 313, 314, 314, 487, 487, 494, 494, 516, 516]}, "dispersion_cm-1": {"(ζ, 0, 0)": {"ζ = 0": [0, 0, 0, 93, 94, 100, 105, 115, 120, 121, 122, 130, 133, 141, 150, 154, 170, 180, 277, 277, 312, 321, 324, 331, 455, 475, 480, 524, 526, 531], "ζ = 1/2*": [82, 95, 109, 111, 114, 115, 119, 124, 125, 132, 135, 142, 146, 160, 161, 163, 165, 190, 272, 272, 312, 313, 313, 315, 463, 486, 498, 511, 514, 520], "ζ = 1": [77, 78, 81, 86, 91, 101, 106, 109, 111, 120, 129, 130, 141, 141, 143, 157, 159, 183, 275, 276, 319, 322, 325, 332, 457, 465, 479, 519, 522, 528]}, "(0, ζ, 0)": {"ζ = 0": [0, 0, 0, 93, 94, 100, 105, 115, 120, 121, 122, 130, 133, 141, 150, 154, 170, 180, 277, 277, 312, 321, 324, 331, 455, 475, 480, 524, 526, 531], "ζ = 1/2*": [44, 51, 60, 91, 99, 103, 106, 110, 117, 120, 124, 129, 135, 140, 150, 154, 165, 181, 276, 277, 315, 322, 323, 333, 459, 470, 479, 519, 524, 529], "ζ = 1": [77, 78, 81, 86, 91, 101, 106, 109, 111, 120, 129, 130, 141, 141, 143, 157, 159, 183, 275, 276, 319, 322, 325, 332, 457, 465, 479, 519, 522, 528]}, "(0, 0, ζ)": {"ζ = 0": [0, 0, 0, 93, 94, 100, 105, 115, 120, 121, 122, 130, 133, 141, 150, 154, 170, 180, 277, 277, 312, 321, 324, 331, 455, 475, 480, 524, 526, 531], "ζ = 1/4*": [27, 31, 45, 79, 84, 97, 109, 114, 118, 120, 124, 133, 137, 142, 148, 152, 171, 178, 277, 277, 313, 319, 326, 330, 458, 472, 487, 518, 526, 530], "ζ = 1/2": [54, 54, 60, 60, 84, 84, 107, 107, 118, 118, 132, 132, 144, 144, 146, 146, 175, 175, 277, 277, 316, 316, 328, 328, 465, 465, 502, 502, 528, 528]}}, "density_of_states": {"bin_width_cm-1": 40, "percent_of_modes": [0, 5, 21, 26, 8, 0, 7, 9, 4, 0, 0, 5, 12, 3]}, "mean_frequency_cm-1": 235, "mean_frequency_by_element_cm-1": {"Hf": 131, "Al": 294, "N": 489}, "debye_temperature_of_the_mean_frequency_K": 451, "widest_gap_cm-1": 122, "branch_groups": [{"branches": 18, "range_cm-1": [0, 190], "kinetic_energy_percent": {"Hf": 97}}, {"branches": 2, "range_cm-1": [267, 277], "kinetic_energy_percent": {"Al": 92}}, {"branches": 4, "range_cm-1": [311, 333], "kinetic_energy_percent": {"Al": 95}}, {"branches": 6, "range_cm-1": [455, 531], "kinetic_energy_percent": {"N": 98}}], "zero_point_energy_meV_per_atom": 43.7, "vibrational_free_energy_meV_per_atom": {"50 K": 43, "100 K": 40, "200 K": 25, "298 K": 0, "600 K": -117, "1000 K": -331}, "vibrational_entropy_J_per_K_mol_atoms": {"50 K": 2.5, "100 K": 9.1, "200 K": 20.3, "298 K": 28.5, "600 K": 44.7, "1000 K": 57.2}, "isochoric_heat_capacity_J_per_K_mol_atoms": {"50 K": 6.0, "100 K": 12.9, "200 K": 19.2, "298 K": 21.8, "600 K": 24.1, "1000 K": 24.6}, "isochoric_specific_heat_at_298_K_J_per_g_K": 0.189, "mean_on_site_force_constant_N_per_m": {"Hf": 204, "Al": 142, "N": 200}, "rms_displacement_along_one_axis_at_298_K_Å": {"Hf": 0.059, "Al": 0.071, "N": 0.065}, "rms_displacement_along_one_axis_at_0_K_Å": {"Hf": 0.028, "Al": 0.048, "N": 0.051}, "rms_displacement_by_axis_at_298_K_Å": {"Hf": {"a": 0.057, "b": 0.06, "c": 0.059}, "Al": {"a": 0.08, "b": 0.068, "c": 0.065}, "N": {"a": 0.062, "b": 0.066, "c": 0.065}}}, "measured": ["Measured on Hf3AlN (phase not stated): heat capacity 124 J/(mol K) (ceramic, 298 K)."], "structure": {"cell": {"a": 3.308, "b": 11.345, "c": 8.856}, "sites": [["Hf", "4c", 0, 0.0434, 0.25], ["Hf", "8f", 0, 0.3714, 0.0421], ["Al", "4c", 0, 0.7468, 0.25], ["N", "4a", 0, 0, 0]], "relaxed_in": "r²SCAN", "starting_structure": "a calculated one from the Materials Project"}, "ground_state": {"method": "r²SCAN", "program": "dft", "energy_above_hull_meV_per_atom": 0, "magnetic_order": "none"}, "notes_on_the_results": {"notes": ["The zone's boundary is listed only where a wave doubles the cell. The softest mode there has 94% of its kinetic energy on Hf, and moves the atoms mostly along b."]}, "run_times": {"this_property": ["r²SCAN single point, 88 runs: from 22 s (10 atoms, 384 k-points) to 7.1 min (60 atoms, 64 k-points) on 16 vCPUs, summing to 4.2 h.", "phonopy, phonon spectrum and thermal properties from given force constants (10 atoms): 3 s on 4 vCPUs (AMD EPYC).", "phonopy, phonon density of states from given force constants (10 atoms): 2 s on 4 vCPUs (AMD EPYC).", "phonopy, phonon dispersion from given force constants (10 atoms): 2 s on 4 vCPUs (AMD EPYC).", "Together these used 67 vCPU-hours."]}}